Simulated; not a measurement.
{"formula": "Y3Ga5ZrO14", "space_group": "P321", "property": "dielectric response", "method": {"name": "r²SCAN perturbation theory, at 0 K", "program": "dft"}, "notes": ["The indices and the reflectance, at normal incidence, hold well below the gap and above the vibrations, and the polarisability is by Clausius and Mossotti's relation. A single permittivity is a mean over directions, and the single index and the reflectance follow from the mean electronic permittivity. The principal indices are listed lowest first, and the birefringence is their spread.", "Tensors have x along a and y in the plane of a and b, and a Born tensor is that of the atom at its site's listed position, with a row for each direction of the field. An element's sites are numbered in the structure's order.", "The listed frequencies are harmonic, at Γ and transverse, with each degenerate set given once, and a negative one is imaginary. Stability away from Γ wasn't calculated.", "The remaining notes are on the crystal's structure and ground state.", "The gap in r²SCAN is typically 20 to 30% too narrow, by our tests."], "caution": "Some of these results are doubtful; see the notes after them.", "values": {"static_permittivity": null, "electronic_permittivity": 3.8, "ionic_permittivity": null, "refractive_index": 1.95, "principal_refractive_indices": [1.93, 1.93, 1.99], "birefringence": 0.06, "reflectance_below_the_gap": 0.104, "electronic_polarisability_Å3_per_formula_unit": 32.7, "static_permittivity_tensor": null, "electronic_permittivity_tensor": [[3.73, 0, 0], [0, 3.73, 0], [0, 0, 3.96]], "born_charges_e": [{"site": "Y", "mean": 3.84, "tensor": [[4.24, 0, 0], [0, 3.64, -0.13], [0, -0.07, 3.63]]}, {"site": "Ga1", "mean": 2.69, "tensor": [[2.57, -0.08, 0], [0.08, 2.57, 0], [0, 0, 2.93]]}, {"site": "Ga2", "mean": 3.08, "tensor": [[3.22, 0, 0], [0, 2.65, 0.24], [0, -0.1, 3.37]]}, {"site": "Zr", "mean": 4.75, "tensor": [[4.4, 0, 0], [0, 4.4, 0], [0, 0, 5.46]]}, {"site": "O1", "mean": -2.06, "tensor": [[-1.98, 0.07, 0], [-0.07, -1.98, 0], [0, 0, -2.22]]}, {"site": "O2", "mean": -2.32, "tensor": [[-1.96, 0.22, 0.42], [0.27, -2.47, 0.38], [0.36, 0.34, -2.53]]}, {"site": "O3", "mean": -2.14, "tensor": [[-2.31, 0.19, 0.07], [0.09, -2.01, -0.41], [0.01, -0.41, -2.12]]}], "infrared_active_frequencies_cm-1": [-46, 66, 85, 114, 118, 128, 152, 167, 175, 195, 219, 222, 237, 244, 269, 289, 293, 328, 343, 352, 352, 444, 476, 504, 538, 540, 570, 584, 585, 634, 662, 672, 712, 735], "permittivity_that_each_adds": null, "other_optical_frequencies_cm-1": [154, 178, 226, 279, 373, 552, 599, 663, 695, 753], "highest_polar_longitudinal_frequency_cm-1": 751}, "structure": {"cell": {"a": 8.015, "c": 5.097}, "sites": [["Y", "3e", 0.4256, 0, 0], ["Ga", "2d", "1/3", "2/3", 0.4641], ["Ga", "3f", 0.7533, 0, 0.5], ["Zr", "1a", 0, 0, 0], ["O", "2d", "1/3", "2/3", 0.8182], ["O", "6g", 0.072, 0.2333, 0.7507], ["O", "6g", 0.1338, 0.6718, 0.2873]], "relaxed_in": "r²SCAN", "starting_structure": "a guess, made by putting other elements into another crystal's structure, and relaxing or resizing it with learned potentials"}, "ground_state": {"method": "r²SCAN", "program": "dft", "energy_above_hull_meV_per_atom": 80, "magnetic_order": "none"}, "notes_on_the_results": {"notes": ["The static permittivity is too unsure to count as a result. A vibration at Γ is imaginary, at 46i cm⁻¹, so in r²SCAN the crystal would distort, unless zero-point motion or heat holds it. The ions' response holds only at a minimum. Moving the atoms along the vibration at 46i cm⁻¹ would lower the space group to P3. From the electrons and the real vibrations alone, the static permittivity would be 29.3 in the plane of a and b and 12.5 along c, with a mean of 23.7. That leaves out a polar vibration that came out imaginary or at zero, so a real crystal's value may be far higher for a field along that vibration's dipole.", "The lowest optical vibration's kinetic energy is 65% O and 32% Y, and the highest one's 94% O.", "By site, the lowest vibration's kinetic energy is 62% O3 and 32% Y."], "on_the_method": {"known_error": "In our tests against measurements, in r²SCAN, electronic permittivities under 5, in transition metals' compounds, were typically 10% off (4 crystals)."}}, "run_times": {"this_property": ["r²SCAN DFPT Γ-point phonons, permittivity and Born charges with their ground state (23 atoms, 36 k-points, further k-points of its own for the field's response): 93 s on 16 vCPUs (Intel Xeon)."]}}